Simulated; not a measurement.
{"formula": "AgCu2InF8", "space_group": "I-4", "property": "magnetic ground state among collinear orders", "method": {"name": "r²SCAN+U (U = 3 eV on Cu)", "program": "dft", "known_error": "It can choose the wrong order, or give one to a crystal that really has none, and on three antiferromagnets of divalent Cu in our tests, r²SCAN with a U made the strongest coupling 1.3 to 1.9 times the measured one. Its competing phases and elements may have used any of our builds. Put on one zero, their energies agreed within 0.13 meV per atom in nine of ten, but about one magnetic run in fifty ended in another state."}, "notes": ["The moments are spins alone, and a site's is that within a sphere whose radius is about 0.4 of its atom's shortest bond.", "A label such as Cu1 counts that element's sites, in the structure's order.", "In our tests on five chlorides and bromides, the gap in r²SCAN with a U was up to 1.5 eV too narrow. We have tested no fluoride, whose gap may be several eV too narrow.", "Where Cu is beyond divalent, the gap and the moments can be false: r²SCAN with a U gave both to LaCuO₃, whose films are paramagnetic metals (Wang et al., arXiv:2504.07369, 2025)."], "caution": "Some of these results are doubtful; see the notes after them.", "structure": {"cell": {"a": 5.394, "c": 10.377}, "sites": [["Ag", "2a", 0, 0, 0], ["Cu", "2b", 0, 0, 0.5], ["Cu", "2c", 0, 0.5, 0.25], ["In", "2d", 0, 0.5, 0.75], ["F", "8g", 0.1301, 0.2974, 0.5725], ["F", "8g", 0.1958, 0.7701, 0.1928]], "relaxed_in": "r²SCAN+U (U = 3 eV on Cu)", "starting_structure": "a calculated one from the Alexandria database"}, "values": {"magnetic_order": "ferromagnetic", "kind_of_order_is_decided_in_this_method": false, "net_moment_μB_per_formula_unit": 2.0, "magnetisation_T": 0.15, "site_moments_μB": {"Ag": 0.03, "Cu1": 0.8, "Cu2": 0.78, "F1": 0.04, "F2": 0.05}, "list_of_orders": [{"order": "spins opposed in 1/4 of the Cu1–Cu2 pairs at 3.74 Å, half of the Cu1–Cu1 pairs at 5.39 Å and half of the Cu2–Cu2 pairs at 5.39 Å", "energy_meV_per_magnetic_atom": -0.1}, {"order": "spins opposed in all of the Cu1–Cu2 pairs at 3.74 Å, none of the Cu1–Cu1 pairs at 5.39 Å and none of the Cu2–Cu2 pairs at 5.39 Å", "energy_meV_per_magnetic_atom": 0.0}, {"order": "spins opposed in half of the Cu1–Cu2 pairs at 3.74 Å, none of the Cu1–Cu1 pairs at 5.39 Å and none of the Cu2–Cu2 pairs at 5.39 Å", "energy_meV_per_magnetic_atom": 0.0}, {"order": "parallel spins", "energy_meV_per_magnetic_atom": 0}]}, "ground_state": {"method": "r²SCAN+U", "program": "dft", "energy_above_hull_meV_per_atom": 86}, "notes_on_the_results": {"notes": ["By their coarse meshes of k-points, the list's energies can be several meV off.", "The lowest orders that were compared lie within 1 meV per magnetic atom of each other, so in this method the crystal would order only below about 10 K, if at all, unless other pairs of spins couple more strongly.", "The magnetic order is undecided, since the lowest states are too close to rank with confidence. One of them has opposed spins and no net moment, and the values are for another.", "No state is clearly lower than this one, of those found from eight collinear starts. The list's distances and energies, per Cu, are from rougher runs with fewer k-points, on the structure relaxed from parallel spins. With the full k-points, and relaxed only where that promised a gain, the best other state lies 0.1 meV per Cu lower. That is so slight that parallel spins are shown by convention. The gap depends on the order: in r²SCAN+U and on the same k-points, another state, with opposed spins and no net moment, has a gap that is 0.06 eV wider. The list leaves out further states, from +0.1 up.", "The electrons with a U may settle in several states, and this is the lowest that a search found in this cell."]}}